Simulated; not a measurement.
{"formula": "TlAg2PO4", "space_group": "I222", "property": "orbital make-up of the electronic states", "method": {"name": "r²SCAN, with Löwdin's projections of the states", "program": "our DFT code", "known_error": "In our tests on 61 crystals, our DFT code and VASP agreed within 0.05 eV on a centre and 1 point on a share nine times in ten, but another choice of orbitals often changes a share by 10 to 60% of itself, and typically moves a centre by 0.1 eV, or by 0.3 for an early metal's d and 0.7 for a metal's p."}, "notes": ["Our DFT code projects the states on free atoms' orbitals, made orthogonal by Löwdin's method, and our own script averages over energy, so counts and shares are approximate.", "A shell's centre is the mean energy of the middle 80% of its filled states, over all its element's atoms, and its marks are the means around their 10% and 90% points. Its count includes its share of the bonds, so a formally empty shell has one too.", "What a shell has below the lowest energy that is counted, as in the 2s bands of N, O and F, is left out, so its count can be short.", "Energies are from the valence-band top, and states are counted down to −12 eV, or −17 for Tl 6s. A shell may have gaps between its marks, so its centre is a mean and needn't be a level. Weight in a distant band can pull a mark far out, and the centre too.", "The shares of the highest filled and the lowest empty state are means over any states that are degenerate with them. Those within 0.3 eV can differ, since a flatter band nearby can outweigh that state.", "The rest of the states lies in shells that aren't named, such as most elements' outer s, or in no orbital, as between the atoms. Most metals' empty p shells aren't projected on, so their neighbours' counts and shares take in part of that weight.", "These states are calculated without spin–orbit coupling, which would split Tl 6p.", "The remaining notes are on the crystal's structure and ground state.", "r²SCAN puts Cu's and Ag's filled d levels too high, so such a compound's gap is typically 0.8 to 1.5 eV too narrow, and can close."], "values": {"filled_shells": {"Tl 6s": {"electrons_per_atom": 1.9, "centre_eV": -3.92, "lower_mark_eV": -6.6, "upper_mark_eV": -1.2}, "Tl 6p": {"electrons_per_atom": 0.7, "centre_eV": -4.02, "lower_mark_eV": -7.0, "upper_mark_eV": -1.8}, "Ag 4d": {"electrons_per_atom": 9.9, "centre_eV": -2.32, "lower_mark_eV": -4.1, "upper_mark_eV": -1.1}, "P 3p": {"electrons_per_atom": 1.1, "centre_eV": -6.13, "lower_mark_eV": -6.7, "upper_mark_eV": -3.0}, "O 2p": {"electrons_per_atom": 5.0, "centre_eV": -3.95, "lower_mark_eV": -7.0, "upper_mark_eV": -1.1}}, "shares_within_0.3_eV_of_the_valence_band_top_percent": {"O 2p": 52, "Ag 4d": 45, "the rest": 2}, "shares_within_0.3_eV_of_the_conduction_band_bottom_percent": {"Tl 6p": 45, "O 2p": 12, "Ag 4d": 5, "Tl 6s": 1, "P 3p": 1, "the rest": 36}, "shares_of_the_highest_filled_state_percent": {"O 2p": 54, "Ag 4d": 45, "the rest": 1}, "shares_of_the_lowest_empty_state_percent": {"Tl 6p": 45, "O 2p": 11, "Ag 4d": 6, "P 3p": 1, "the rest": 38}}, "structure": {"cell": {"a": 5.569, "b": 5.88, "c": 7.238}, "sites": [["Tl", "2a", 0, 0, 0], ["Ag", "4j", 0, 0.5, 0.285], ["P", "2c", 0, 0, 0.5], ["O", "8k", 0.1612, 0.1532, 0.3772]], "relaxed_in": "r²SCAN", "starting_structure": "a calculated one from the Alexandria database"}, "ground_state": {"method": "r²SCAN", "program": "our DFT code", "energy_above_hull_meV_per_atom": 0, "magnetic_order": "none"}, "run_times": {"this_property": ["Our DFT code, r²SCAN single point with density of states (8 atoms, 6×6×6 k-mesh, 14×14×14 k-mesh for the density of states): 33 s on 16 vCPUs (Intel Xeon)."]}}